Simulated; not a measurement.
{"step": "MoO2(acac)2* → MoO(acac)2* + O*", "covered_by": "acac*, 3 in the cell, or 1.7 a nm²", "abbreviations": {"acac": "acetylacetonate, C5H7O2"}, "face": "Mo(110)", "about": "Part of a network of reactions for the thermal atomic layer deposition of Mo on itself. The slab was cut from the crystal at rev-vdW-DF2's lattice (a = 3.149 Å), and is 6.7 Å thick, with its lowest 50% of atoms held. In rev-vdW-DF2's tests of this slab with Cl, CO and an adatom, a finer k-mesh than the energies' moved an energy of adsorption by up to 0.03 eV (1.5%), a wider cell (where the site was the same) by 0.02 eV (0.8%), and more held layers by 0.02 eV (0.9%), where the percentages are of those energies' mean size. ", "method": "Plane-wave PAW DFT in our DFT code. rev-vdW-DF2 made the structures and vibrations, from starts that learned potentials proposed, and r²SCAN+rVV10, optB88-vdW and RPBE are single points on those structures. optB88-vdW is close kin to rev-vdW-DF2, so their agreement shows little. RPBE has no dispersion, so it binds large fragments too weakly, to the slab and to each other. A star marks what is adsorbed. Energies are electronic, with no zero-point energy unless they say so. PET-MAD ran with D3 dispersion. The slab is Mo100, with its lowest 50 atoms held, in a cell of 1.75 nm² by 27.5 Å, with a dipole correction. Its k-mesh is 2×2 shifted for structures and 3×3 for energies, which are extrapolated from a Gaussian smearing of 0.2 eV. Each energy had a search for lower electronic states. rev-vdW-DF2's also tested for a magnet, and the other methods have spin only where it found one. In a bond or a structure the slab's atoms are marked (s) and the layer's (l), and z is from the slab's highest atom under the layer alone. Atoms count as bonded within 1.22 times the sum of their covalent radii plus 0.1 Å, and hollows of different stacking aren't told apart. Wavenumbers are with the slab held still, so by the reduced mass the stretch of a bond to one of its atoms is too low, by up to about half where that atom is much the lighter. The layer is held still too, so the stretch of a heavy atom's bond to one of its light atoms can be several times too low. The layer's copies are spectators, and whatever the equation names is added to them. Every structure has that same count, which stay whole on the slab but are arranged anew, and its energy is taken against the layer alone, as its own search arranged it, which needn't be the lowest way. What is added can squeeze the spectators into the rest of a small cell, which can cost more than on a wide face at this coverage. Only a metal atom that is added, bare or in a complex, may bond to spectators, and not if one of its ligands is their like. Any other bond to one counts as another species, and so as another step. Whether such a layer would form, or last at a process's temperature, isn't tested here. Each reactant and product is at its lowest found, in a cell of its own with the whole layer. But MoO2(acac)2* was sought by landing the free molecule, so a lower form may lie behind a barrier. A path may pass through such a form, and the values still count from the given one.", "the_layer_alone_in_rev-vdW-DF2": {"copies_by_their_bonds": {"C to 1 Mo (×2); C to 2 Mo; O to 2 Mo (×2)": 2, "C to 1 Mo (×3); O to 2 Mo; O to 3 Mo": 1}}, "search": "The learned potential PET-MAD began 18 scans and 40 guesses with the bonds half made, tried tops in 64 further arrangements of the spectators, and refined the lowest. DFT tried 3 of its lowest paths, and a lower one may exist. Moves between sites, of the spectators too, are taken to be faster than the step.", "known_errors": ["Against 15 barriers of small molecules on Ru, Rh, Ir and NiAl, derived from measurements (three are those of functionals that match molecular beams, one of them RPBE), the mean absolute error was 0.41 eV (46% of the mean size) in rev-vdW-DF2, 0.50 (55%) in r²SCAN+rVV10, 0.35 (39%) in optB88-vdW and 0.16 (18%) in RPBE. On average rev-vdW-DF2 put the 7 from the gas 0.56 eV (77%) too low, the 5 splittings on the surface 0.29 eV (31%) too low and the 3 recombinations 0.28 eV (22%) too high. In rev-vdW-DF2, 29 differences between them of over 0.2 eV (0.87 on average) were 58% off, and 86% had the right sign. So rev-vdW-DF2 missed our pass mark (0.2 eV and 25%, with differences under 50% off and 85% right in sign). RPBE met it. Trends between faces are barely tested. No measured case had a halogen, a precursor or a large ligand, or was on Mo or a silicide.", "In all 26 whole reactions that were checked against tabulated enthalpies (of metal halides, carbonyls and RuO₄), all four methods put the way from the gaseous precursor to the film too far uphill, by a mean 1.6 to 1.9 eV a molecule (47% to 57% of the mean size). Their spread doesn't show this error, and how it's shared among the steps is unknown.", "That check is of clean faces. Among spectators only two values were checked, water's binding among O on Ru and CO's barrier to burning among O on Rh (with 0.44 of a layer, against the measured 0.5), and the mean absolute error was 0.18 eV (20% of the mean size) in rev-vdW-DF2, 0.33 (37%) in r²SCAN+rVV10, 0.18 (21%) in optB88-vdW and 0.27 (30%) in RPBE. These are too few for a pass.", "A lower arrangement may exist. A fragment that is no step's reactant has seldom had such a start.", "Of 161 random states and tops on covered faces, a search twice as long from another seed found one lower by over 0.1 eV for 29 (18%), by 1.12 eV at most, and only a higher one for 25. It found one for 1 of the 2 that had none.", "In 14 random cases with no spin in the narrower cells, VASP's r²SCAN+rVV10 gave the saddles' heights over their two ends within 0.008 eV of this program's on average (1.0% of their mean size), and 0.04 eV at worst."], "outcome": "The top is a saddle that was converged on DFT's forces, with a negative curvature along its mode. DFT relaxations from its two sides gave the structures before and after it. Those could stop at 0.05 eV/Å, so either may be a shelf and no true minimum.", "top_above_the_reactants_eV": {"covered": {"rev-vdW-DF2": 0.82, "r²SCAN+rVV10": 0.85, "optB88-vdW": 1.04, "RPBE": 1.12, "range": "0.30 eV, 31% of their mean size (0.22 eV without RPBE)"}}, "top_above_the_free_molecule_eV": {"covered": {"rev-vdW-DF2": -4.62, "r²SCAN+rVV10": -5.32, "optB88-vdW": -4.52, "RPBE": -0.08, "range": "5.24 eV, 144% of their mean size (0.80 eV without RPBE)", "signs": "agree"}, "clean": {"rev-vdW-DF2": -5.81, "r²SCAN+rVV10": -6.43, "optB88-vdW": -5.75, "RPBE": -2.28}}, "rise_of_the_top_from_the_clean_face_eV": {"rev-vdW-DF2": 1.19, "r²SCAN+rVV10": 1.11, "optB88-vdW": 1.24, "RPBE": 2.2, "range": "1.09 eV, 76% of their mean size (0.13 eV without RPBE)", "signs": "agree"}, "entrance": "PET-MAD pressed the molecule through the layer onto the slab and lifted it off in several ways, and DFT relaxed only the highest point of the lowest one or two, with the height of its centre held and springs that keep its bonds from stretching far, which can raise it. A point whose layer then moved by over 0.8 Å is passed over, so the easiest way in may be lower. It lay 3.2 Å from the slab, and at -0.63 eV against the free molecule in rev-vdW-DF2. So no clear barrier over the gas was seen, but the potential may hide one further in. The layer moved by up to 0.6 Å in that relaxation, so a point further in may lie higher.", "rates": {"about": "By transition-state theory, at kT/h over the highest in free energy of the top and the two sides, with no tunnelling, diffusion or count of equivalent paths. Where two fragments meet, a constant is per site, and is to be multiplied by both coverages. The adsorbate's atoms vibrate harmonically on a rigid slab, with imaginary modes and those under 50 cm⁻¹ raised to that, which understates the entropy of what is loosely bound. They leave out the layer's own vibrations and the entropy of its arrangements. The products apart have no energy here, so no rise to them is counted.", "°C": [200, 300, 400], "forward": {"rev-vdW-DF2_zero_point_change_to_the_top_eV": -0.06, "rev-vdW-DF2_prefactor_over_the_top_at_300_°C_per_s": "2.1e+12", "log10_rate_constant_per_s": {"rev-vdW-DF2": [4.2, 5.7, 6.7], "r²SCAN+rVV10": [3.9, 5.4, 6.4], "optB88-vdW": [1.8, 3.7, 5.0], "RPBE": [1.0, 3.0, 4.4], "range": [3.2, 2.7, 2.3], "range_without_RPBE": [2.4, 2.0, 1.7]}}, "from_the_gas": {"about": "Of an ideal gas that is trapped at every collision, and then either leaves or takes this step, on 15 sites a nm². It assumes a free way to where the path begins, which may be a ready hole in the layer, so the real chance may be orders of magnitude lower.", "collisions_per_site_and_s_at_10_Pa": [4500.0, 4100.0, 3700.0], "log10_chance_per_collision_if_the_way_in_is_free": {"rev-vdW-DF2": [0.0, 0.0, 0.0], "r²SCAN+rVV10": [0.0, 0.0, 0.0], "optB88-vdW": [0.0, 0.0, 0.0], "RPBE": [-8.9, -9.1, -9.2], "range": [8.9, 9.1, 9.2], "range_without_RPBE": [0.0, 0.0, 0.0]}}}, "in_rev-vdW-DF2": {"apart": {"MoO2(acac)2*": "Mo to 4 Mo; C to 1 Mo; C to 2 Mo; O to 1 Mo; O to 3 Mo (×2)", "O*": "O to 3 Mo"}, "along_the_path": {"before": {"eV_against_the_top_on_the_structures_mesh": -0.22, "parting_Mo1–O30_Å": 2.09, "bonded": "Mo to 4 Mo; C to 1 Mo (×2); O to 2 Mo (×2); C to 2 Mo; O to 1 Mo; O to 3 Mo (×2)"}, "top": {"eV_against_the_top_on_the_structures_mesh": 0.0, "parting_Mo1–O30_Å": 2.27, "bonded": "Mo to 4 Mo; C to 1 Mo (×2); O to 2 Mo (×2); C to 2 Mo; O to 1 Mo; O to 3 Mo (×2)"}, "after": {"eV_against_the_top_on_the_structures_mesh": -0.22, "parting_Mo1–O30_Å": 3.16, "bonded": "Mo to 4 Mo; C to 1 Mo (×2); O to 2 Mo (×2); C to 2 Mo; O to 1 Mo; O to 3 Mo (×2)"}}, "at_the_top": {"bonds_to_the_slab_Å": {"Mo1–Mo(s)": [2.38, 2.73, 2.82, 3.31], "C6–Mo(s)": [2.27], "O7–Mo(s)": [2.08, 2.21], "C8–Mo(s)": [2.43, 2.51], "C10–Mo(s)": [2.27], "O15–Mo(s)": [2.1, 2.3], "O21–Mo(s)": [2.27], "O30–Mo(s)": [2.03, 2.15, 2.4], "O31–Mo(s)": [2.09, 2.13, 2.14]}, "own_bonds_Å": {"C2–C6": 1.51, "C6–O7": 1.41, "C6–C8": 1.46, "C8–C10": 1.47, "C10–C11": 1.51, "Mo1–O15": 2.26, "C10–O15": 1.44, "C16–C20": 1.48, "Mo1–O21": 2.03, "C20–O21": 1.31, "C20–C22": 1.4, "C22–C24": 1.41, "C24–C25": 1.5, "Mo1–O29": 2.1, "C24–O29": 1.29, "Mo1–O30": 2.27, "Mo1–O31": 2.11}, "bader_charge_e": -3.33, "bader_charges_e": {"Mo1": 1.41, "C2": 0.03, "C6": 0.27, "O7": -1.08, "C8": -0.24, "C10": 0.23, "C11": 0.04, "O15": -1.1, "C16": 0.0, "C20": 0.65, "O21": -1.17, "C22": -0.05, "C24": 0.73, "C25": 0.02, "O29": -1.14, "O30": -1.09, "O31": -1.09}, "work_function_eV": {"the_layer_alone": 3.88, "with_it": 3.42}, "wavenumbers_cm-1": "31 48 75 96 104 113 126 142 146 154 154 168 175 181 206 212 226 235 253 256 261 271 289 306 308 347 376 379 394 420 430 431 444 468 475 503 506 515 541 584 623 648 668 736 779 783 850 902 924 940 977 996 997 1008 1012 1013 1017 1032 1096 1166 1179 1201 1269 1333 1336 1343 1345 1348 1349 1392 1405 1408 1414 1419 1421 1427 1431 1464 1515 2869 2886 2889 2949 2956 2961 2983 3000 3024 3036 3039 3046 3061 3102", "to_the_nearest_spectators_Å": ["H19–O(l) 2.11", "H12–H(l) 2.19", "O31–C(l) 2.72"], "structure_Å": "Mo1 0.00 0.00 1.80; C2 2.24 4.61 3.07; H3 1.52 5.40 2.81; H4 3.19 5.10 3.31; H5 1.87 4.07 3.96; C6 2.40 3.64 1.92; O7 1.16 3.08 1.55; C8 3.49 2.67 2.01; H9 4.32 3.03 2.62; C10 3.42 1.20 2.03; C11 3.98 0.49 3.24; H12 3.98 -0.59 3.07; H13 3.35 0.71 4.12; H14 5.01 0.81 3.46; O15 2.18 0.57 1.65; C16 -2.04 3.50 3.39; H17 -1.92 4.04 4.34; H18 -1.58 4.09 2.57; H19 -3.11 3.41 3.14; C20 -1.39 2.17 3.43; O21 -1.13 1.62 2.27; C22 -1.08 1.54 4.64; H23 -1.37 2.07 5.55; C24 -0.48 0.28 4.81; C25 -0.30 -0.30 6.19; H26 0.76 -0.51 6.36; H27 -0.67 0.38 6.97; H28 -0.84 -1.26 6.26; O29 -0.05 -0.47 3.85; O30 -1.64 -1.46 1.22; O31 1.02 -1.74 1.19; Mo(s) 2.59 -0.95 -0.03; Mo(s) 1.44 1.57 -0.05; Mo(s) -0.22 -1.03 -0.34; Mo(s) -1.20 1.65 0.00; Mo(s) 3.42 4.08 -0.06; Mo(s) 0.61 4.20 -0.11; Mo(s) 4.34 1.61 0.00; Mo(s) -1.97 -3.44 -0.09; Mo(s) -2.99 -0.86 -0.16; Mo(s) 0.82 -3.49 -0.01; O(l) -4.36 2.77 1.56; H(l) 6.06 -1.21 2.83; C(l) 2.01 -4.19 1.85"}}, "doubts": ["Some of these results are doubtful; see the notes after them."], "notes_on_the_results": {"doubts": ["In rev-vdW-DF2 1 of 4 starts of MoO2(acac)2* on the clean face didn't stay as they were. The lowest of those became MoO(acac)2* + O*, 0.04 eV below the given state, which may be short-lived.", "On a rigid slab the saddle has no imaginary mode, so its lowest one is left out of the rates."]}, "run_times": ["a search for a fragment's layers with the learned potential PET-MAD (212 atoms): 4,289 s on 16 vCPUs (AMD EPYC).", "anneals by molecular dynamics, and relaxations with a learned potential, and not DFT (142 atoms): 137 s on one shared H100.", "relaxations with a learned potential, and not DFT (142 atoms): 2 s on one shared H100.", "rev-vdW-DF2 relaxation of a slab in our DFT code, 5 runs (142 atoms): 402 to 521 s each on 16 vCPUs (AMD EPYC, Intel Xeon).", "a run of our DFT code that needed more memory, 2 runs (142 to 173 atoms): 266 to 310 s each on 16 vCPUs (AMD EPYC).", "rev-vdW-DF2 single point on a slab in our DFT code, with a search for lower electronic states, 2 runs (142 to 173 atoms): 374 to 721 s each on 32 vCPUs (AMD EPYC, Intel Xeon).", "a search for a fragment's poses with the learned potential PET-MAD (131 atoms): 2,301 s on 16 vCPUs (AMD EPYC).", "a search for a step's saddles with the learned potential PET-MAD, 2 runs (131 to 173 atoms): 2,551 to 6,280 s each on 16 vCPUs (AMD EPYC, Intel Xeon).", "a search for a fragment's poses among spectators with the learned potential PET-MAD (173 atoms): 2,228 s on 16 vCPUs (Intel Xeon).", "rev-vdW-DF2 search for a saddle and its ends in our DFT code, with the learned potential PET-MAD choosing the steps (173 atoms): 3,002 s on 16 vCPUs (AMD EPYC).", "r²SCAN+rVV10 single point on a slab in our DFT code, with a search for lower electronic states, 2 runs (142 to 173 atoms): 452 to 495 s each on 16 vCPUs (AMD EPYC).", "optB88-vdW single point on a slab in our DFT code, with a search for lower electronic states, 2 runs (142 to 173 atoms): 143 to 146 s each on 16 vCPUs (AMD EPYC).", "RPBE single point on a slab in our DFT code, with a search for lower electronic states, 2 runs (142 to 173 atoms): 130 to 138 s each on 16 vCPUs (AMD EPYC).", "rev-vdW-DF2 single point on a slab in our DFT code, with a search for lower electronic states (142 atoms): 85 s on 16 vCPUs (AMD EPYC).", "rev-vdW-DF2 force constants of an adsorbate by finite differences in our DFT code, 6 runs (173 atoms): 1,633 to 4,423 s each on 16 vCPUs (AMD EPYC, Intel Xeon)."]}